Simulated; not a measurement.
{"formula": "AlSb", "space_group": "F-43m", "property": "sound speeds, the Debye temperature, and rough estimates of the thermal conductivity", "method": {"name": "Christoffel's equation for sound, starting from the crystal as relaxed in r²SCAN", "program": "VASP 6.6.1", "run_in": "r²SCAN", "by_quantity": ["Debye temperature, longitudinal speed of sound, transverse speed of sound: r²SCAN, from the elastic constants"], "in_general": "The elastic constants, from strained cells in the ground state's own method, give the speeds and the Debye temperature. Cahill's model gives the conductivity of a glass, and Slack's formula a rough one for the crystal, with no scattering calculated and the anharmonicity guessed from Poisson's ratio. In our test on 51 measured crystals, with r²SCAN's elastic constants, Slack's was typically off by a factor of 2.6, either way. The ground state's own program gives the stresses. Our own scripts fit the elastic constants to them, and apply the published formulas."}, "structure": {"cell": {"a": 6.177}, "sites": [["Al", "4a", 0, 0, 0], ["Sb", "4c", 0.25, 0.25, 0.25]], "relaxed_in": "r²SCAN", "starting_structure": "a measured one from the Crystallography Open Database"}, "values": {"longitudinal_sound_speed_of_a_polycrystal_in_km/s": 4.86, "shear_sound_speed_of_a_polycrystal_in_km/s": 2.79, "Debye_mean_of_the_sound_speeds_in_km/s": 3.08, "highest_sound_speed_in_any_direction_in_km/s": 5.14, "lowest_sound_speed_in_any_direction_in_km/s": 2.34, "acoustic_impedance_of_a_polycrystal_in_MRayl": 20.4, "Debye_temperature_from_the_elastic_constants_in_K": 297, "least_lattice_thermal_conductivity_at_300_K_by_Cahill's_model_in_W/(m_K)": 0.57, "lattice_thermal_conductivity_at_300_K_by_Slack's_formula_in_W/(m_K)": 17.5}, "notes_on_the_results": {"notes": ["Sound, from the elastic constants by VASP's r²SCAN: in a polycrystal 4.86 km/s lengthwise and 2.79 in shear, from a bulk modulus of 55.5 GPa, a shear modulus of 32.7 GPa and a density of 4.19 g/cm³. Its acoustic impedance is 20.4 MRayl.", "The three waves' speeds in km/s are 4.53, 3.14 and 3.14 along a. Over all directions they range from 2.34 to 5.14.", "Debye temperature: 297 K, from a mean speed of 3.08 km/s, which is over the single crystal's directions and weights the slowest waves most.", "Cahill's model gives 0.57 W/(m K) at 300 K for the conductivity that its lattice would have as a glass, which is roughly the least that it could have.", "Slack's formula gives 17 W/(m K) at 300 K, for 2 atoms in the primitive cell and a Grüneisen parameter of 1.52, which is only guessed from Poisson's ratio, 0.25. No scattering of phonons was calculated."]}, "run_times": {"this_calculation": ["The learned potential PET-OMat, finite-difference Hessian to precondition DFT's relaxation, 2 runs (2 atoms): 11 s each on 4 vCPUs (AMD EPYC).", "VASP, r²SCAN relaxation in a fixed cell for the elastic constants, 2 runs (2 atoms, 7×7×7 k-mesh, 2 steps): 72 to 73 s each on 4 vCPUs (AMD EPYC).", "Together these used 11 vCPU-minutes."]}}